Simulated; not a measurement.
{"formula": "Ni6RuPt5", "space_group": "Immm", "property": "plasma frequency and Fermi velocity", "method": {"name": "r²SCAN", "program": "The DFT code and BoltzTraP2 26.3.1", "known_error": "In our tests on 28 metals, its plasma frequencies missed the measured ones by 13% in the median and were mostly too high, most of all in the magnets Fe and FeSn, at 1.7 and 2.6 times the measured."}, "notes": ["BoltzTraP2 interpolated the bands from 4246 irreducible k-points. The sums over the Fermi surface are at 300 K, without spin–orbit coupling. The plasma frequency is Drude's, unscreened. All electrons are taken to have one mean free path λ, which isn't calculated. Correlations that make electrons heavier are left out.", "These are the figures of the magnetic order that is given, and can change much with that order.", "The remaining notes are on the crystal's structure and ground state.", "The magnetic orders were compared without spin–orbit coupling, which is strong on Ru, and can change which is lowest.", "r²SCAN can give a metal moments that are too large, or that the real one lacks, and can choose the wrong order."], "structure": {"cell": {"a": 3.809, "b": 7.183, "c": 11.433}, "sites": [["Ni", "4g", 0, 0.2466, 0], ["Ni", "8l", 0, 0.2516, 0.3339], ["Ru", "2b", 0, 0.5, 0.5], ["Pt", "2c", 0.5, 0.5, 0], ["Pt", "4i", 0, 0, 0.1639], ["Pt", "4j", 0.5, 0, 0.3344]], "relaxed_in": "r²SCAN", "starting_structure": "a calculated one from the Alexandria database"}, "values": {"plasma_frequency_eV": 5.1, "rms_fermi_velocity_1e5_m_per_s": 3.38, "resistivity_times_mean_free_path_1e-16_ohm_m2": 8.62, "lowest_plasma_frequency_eV": 4.7, "highest_plasma_frequency_eV": 5.54, "resistivity_times_mean_free_path_along_best_axis_1e-16_ohm_m2": 7.9, "resistivity_times_mean_free_path_along_worst_axis_1e-16_ohm_m2": 9.3, "spin_polarisation_of_current_percent": 42}, "ground_state": {"method": "r²SCAN", "program": "dft", "energy_above_hull_meV_per_atom": 43, "magnetic_order": "ferromagnetic"}, "notes_on_the_results": {"notes": ["The plasma frequency is 5.54 eV along a, 5.03 along c and 4.70 along b, with a root mean square of 5.10.", "The resistivity times λ is 7.90 × 10⁻¹⁶ Ω m² along a, 8.77 along b and 9.30 along c, with a harmonic mean of 8.62.", "The mean plasma frequency is 4.29 eV for the majority spin and 2.76 eV for the minority spin, which add in squares. In these sums the two spins have 0.21 and 0.93 states per eV and atom, with root-mean-square velocities of 6.66 and 2.02 × 10⁵ m/s. With one relaxation time, the current's spin polarisation is 42%, in favour of the majority spin."]}, "run_times": {"this_property": ["r²SCAN single point with band energies, 26 runs (12 atoms, 768 k-points, spin-polarised): from 25 s (bands at 302 k-points) to 2.2 min (bands at 326 k-points) on 16 vCPUs, summing to 22 min.", "BoltzTraP2, band interpolation and Boltzmann transport, 4 runs (12 atoms, 22 bands): from 27 s (98 irreducible k-points) to 67 s (1,513 irreducible k-points) on 4 vCPUs (AMD EPYC), summing to 2.7 min.", "BoltzTraP2, band interpolation and Boltzmann transport (12 atoms, 22 bands, 4,246 irreducible k-points): 99 s on 32 vCPUs (AMD EPYC).", "Together these used 7.0 vCPU-hours."]}}